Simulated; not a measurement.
{"formula": "Nd2Pt2O7", "space_group": "Fd-3m", "property": "phonon spectrum", "method": {"name": "harmonic phonons by finite displacements in r²SCAN", "program": "Our DFT code for the forces and phonopy 4.13 for the interpolation, with our own scripts for the force constants and sums", "known_error": "In our tests of r²SCAN on insulators without moments, the highest optical frequency at Γ, without any longitudinal shift, was typically 1.3% from the measured one (91 crystals) and the entropy at 298 K 1.2% (62), with nine in ten within about 6 and 4%, but one soft polar mode was 30% too low."}, "notes": ["The force constants are from frozen waves at 3 distinct wavevectors, on a superlattice that is at least 14 Å across.", "The LO–TO splitting is from Born charges and ε∞ found by perturbation theory in our DFT code with r²SCAN.", "The sums over the modes are given whether or not the crystal survives to each temperature, and leave out anharmonicity and thermal expansion.", "The sums also lack the part of the 4f electrons that are held in the core.", "An instability between the calculated wavevectors could be missed, as could a weak one to a uniform strain.", "The Debye temperature is that of a Debye spectrum with the same mean frequency, and can lie far from the usual one, which rests on the sound waves.", "The dispersion's lines are in the reciprocal axes of the conventional cell, and run from Γ up to the wave that doubles the primitive cell. A point with * is interpolated, which is least sure for the lowest branches, and can make a real mode imaginary. At ζ = 0 the longitudinal modes have their shift for that direction.", "Our tests of these vibrations against measurement had no crystal with a partly filled 4f shell in the core.", "The values leave out spin–orbit coupling.", "The remaining notes are on the crystal's structure and ground state.", "Nd is calculated as trivalent, with its 4f electrons held in the core, so their moment and levels are left out. Its PAW file is pslibrary's, regenerated with an added f projector that was set by agreement with VASP.", "In our tests on compounds of Rh, Ir, Pd, Pt or Au with oxygen or a halogen, the gap in r²SCAN was typically 30 to 50% narrower than HSE06's, which may itself be too wide.", "The ground state's values with spin–orbit coupling are our DFT code's without it, plus the changes that VASP finds in r²SCAN, since our DFT code can't add it with our PAW files that hold 4f electrons in the core."], "structure": {"origin_choice": 2, "cell": {"a": 10.428}, "sites": [["Nd", "16c", 0, 0, 0], ["Pt", "16d", 0.5, 0.5, 0.5], ["O", "8a", 0.125, 0.125, 0.125], ["O", "48f", 0.4161, 0.125, 0.125]], "relaxed_in": "r²SCAN", "starting_structure": "a measured one from the Crystallography Open Database"}, "values": {"has_imaginary_modes": false, "highest_frequency_cm-1": 647, "optical_frequencies_at_gamma_cm-1": [65, 65, 65, 103, 103, 107, 107, 107, 144, 144, 144, 164, 164, 164, 200, 200, 200, 203, 203, 211, 259, 259, 259, 289, 314, 314, 314, 328, 328, 328, 343, 343, 343, 430, 430, 430, 441, 441, 457, 457, 457, 510, 510, 537, 537, 537, 548, 548, 568, 568, 568, 577, 577, 577, 588, 588, 588, 610, 610, 610, 639, 639, 639], "frequencies_at_zone_boundary_cm-1": {"L": [65, 65, 67, 77, 77, 107, 107, 118, 118, 139, 139, 139, 143, 153, 161, 161, 172, 172, 176, 179, 198, 198, 212, 232, 232, 253, 303, 308, 308, 309, 316, 330, 335, 335, 362, 362, 420, 420, 453, 459, 459, 463, 470, 470, 478, 482, 482, 523, 530, 530, 560, 572, 572, 575, 589, 589, 590, 609, 614, 614, 614, 614, 617, 638, 638, 646], "X": [73, 73, 88, 88, 90, 90, 112, 112, 138, 138, 139, 139, 158, 158, 159, 159, 160, 160, 171, 171, 206, 206, 221, 221, 224, 224, 307, 307, 309, 309, 317, 317, 334, 334, 368, 368, 424, 424, 452, 452, 475, 475, 476, 476, 480, 480, 483, 483, 505, 505, 576, 576, 576, 576, 588, 588, 610, 610, 613, 613, 614, 614, 632, 632, 643, 643]}, "dispersion_cm-1": {"(ζ, 0, 0)": {"ζ = 0": [0, 0, 0, 65, 65, 65, 103, 103, 107, 107, 122, 144, 144, 153, 164, 164, 164, 200, 200, 202, 203, 203, 211, 259, 259, 259, 289, 314, 314, 325, 328, 328, 328, 343, 343, 343, 430, 430, 441, 441, 455, 457, 457, 457, 510, 510, 537, 537, 538, 548, 548, 568, 568, 577, 577, 577, 588, 588, 588, 610, 610, 610, 636, 639, 639, 639], "ζ = 1/2*": [48, 48, 75, 75, 76, 91, 99, 118, 118, 118, 137, 137, 137, 152, 152, 165, 171, 188, 188, 190, 192, 202, 209, 241, 241, 268, 275, 315, 318, 318, 322, 326, 326, 333, 358, 358, 427, 427, 444, 446, 456, 462, 462, 464, 502, 502, 514, 514, 523, 524, 560, 571, 571, 577, 577, 591, 598, 598, 599, 614, 614, 614, 633, 637, 641, 641], "ζ = 1": [73, 73, 88, 88, 90, 90, 112, 112, 138, 138, 139, 139, 158, 158, 159, 159, 160, 160, 171, 171, 206, 206, 221, 221, 224, 224, 307, 307, 309, 309, 317, 317, 334, 334, 368, 368, 424, 424, 452, 452, 475, 475, 476, 476, 480, 480, 483, 483, 505, 505, 576, 576, 576, 576, 588, 588, 610, 610, 613, 613, 614, 614, 632, 632, 643, 643]}, "(ζ, ζ, 0)": {"ζ = 0": [0, 0, 0, 65, 65, 65, 103, 103, 107, 107, 122, 144, 144, 153, 164, 164, 164, 200, 200, 202, 203, 203, 211, 259, 259, 259, 289, 314, 314, 325, 328, 328, 328, 343, 343, 343, 430, 430, 441, 441, 455, 457, 457, 457, 510, 510, 537, 537, 538, 548, 548, 568, 568, 577, 577, 577, 588, 588, 588, 610, 610, 610, 636, 639, 639, 639], "ζ = 1/2*": [59, 68, 71, 79, 87, 99, 109, 112, 125, 126, 134, 140, 145, 152, 155, 167, 172, 181, 183, 188, 192, 193, 206, 234, 241, 253, 285, 307, 307, 313, 326, 331, 332, 332, 362, 363, 420, 435, 439, 456, 459, 460, 465, 473, 478, 498, 502, 512, 514, 527, 560, 574, 576, 582, 584, 587, 597, 603, 608, 611, 616, 617, 624, 635, 639, 646], "ζ = 1": [73, 73, 88, 88, 90, 90, 112, 112, 138, 138, 139, 139, 158, 158, 159, 159, 160, 160, 171, 171, 206, 206, 221, 221, 224, 224, 307, 307, 309, 309, 317, 317, 334, 334, 368, 368, 424, 424, 452, 452, 475, 475, 476, 476, 480, 480, 483, 483, 505, 505, 576, 576, 576, 576, 588, 588, 610, 610, 613, 613, 614, 614, 632, 632, 643, 643]}, "(ζ, ζ, ζ)": {"ζ = 0": [0, 0, 0, 65, 65, 65, 103, 103, 107, 107, 122, 144, 144, 153, 164, 164, 164, 200, 200, 202, 203, 203, 211, 259, 259, 259, 289, 314, 314, 325, 328, 328, 328, 343, 343, 343, 430, 430, 441, 441, 455, 457, 457, 457, 510, 510, 537, 537, 538, 548, 548, 568, 568, 577, 577, 577, 588, 588, 588, 610, 610, 610, 636, 639, 639, 639], "ζ = 1/4*": [39, 39, 66, 75, 75, 83, 106, 106, 111, 111, 142, 143, 143, 158, 158, 158, 160, 190, 190, 194, 199, 199, 210, 245, 245, 274, 276, 313, 313, 314, 328, 328, 332, 335, 355, 355, 424, 424, 444, 450, 450, 457, 457, 474, 493, 512, 518, 518, 536, 536, 547, 570, 570, 578, 584, 584, 589, 599, 599, 609, 615, 615, 627, 639, 639, 644], "ζ = 1/2": [65, 65, 67, 77, 77, 107, 107, 118, 118, 139, 139, 139, 143, 153, 161, 161, 172, 172, 176, 179, 198, 198, 212, 232, 232, 253, 303, 308, 308, 309, 316, 330, 335, 335, 362, 362, 420, 420, 453, 459, 459, 463, 470, 470, 478, 482, 482, 523, 530, 530, 560, 572, 572, 575, 589, 589, 590, 609, 614, 614, 614, 614, 617, 638, 638, 646]}}, "density_of_states": {"bin_width_cm-1": 40, "percent_of_modes": [0, 5, 8, 10, 10, 5, 2, 6, 7, 2, 3, 10, 7, 2, 10, 11, 2]}, "mean_frequency_cm-1": 355, "mean_frequency_by_element_cm-1": {"Nd": 141, "Pt": 193, "O": 462}, "debye_temperature_of_the_mean_frequency_K": 681, "widest_gap_cm-1": 51, "branch_groups": [{"branches": 36, "range_cm-1": [0, 368], "kinetic_energy_percent": {"O": 37, "Nd": 32, "Pt": 31}}, {"branches": 30, "range_cm-1": [419, 647], "kinetic_energy_percent": {"O": 95}}], "zero_point_energy_meV_per_atom": 66.0, "vibrational_free_energy_meV_per_atom": {"50 K": 66, "100 K": 64, "200 K": 55, "298 K": 38, "600 K": -50, "1000 K": -221}, "vibrational_entropy_J_per_K_mol_atoms": {"50 K": 1.5, "100 K": 5.2, "200 K": 13.0, "298 K": 19.8, "600 K": 34.8, "1000 K": 47.0}, "isochoric_heat_capacity_J_per_K_mol_atoms": {"50 K": 3.2, "100 K": 7.9, "200 K": 15.0, "298 K": 19.1, "600 K": 23.1, "1000 K": 24.3}, "isochoric_specific_heat_at_298_K_J_per_g_K": 0.265, "mean_on_site_force_constant_N_per_m": {"Nd": 225, "Pt": 586, "O": 220}, "rms_displacement_along_one_axis_at_298_K_Å": {"Nd": 0.071, "Pt": 0.048, "O": 0.071}, "rms_displacement_along_one_axis_at_0_K_Å": {"Nd": 0.032, "Pt": 0.024, "O": 0.052}}, "ground_state": {"method": "r²SCAN", "program": "our DFT code", "energy_above_hull_meV_per_atom": 0, "magnetic_order_without_4f_moments": "none"}, "notes_on_the_results": {"notes": ["The optical frequencies at Γ are without the shift of the longitudinal modes, which takes none above the highest.", "The zone's boundary is listed only where a wave doubles the cell. The softest mode there has 76% of its kinetic energy on Nd and 15% on Pt, and moves the atoms mostly across the wavevector. Nd moves furthest."]}, "run_times": {"this_property": ["Our DFT code, r²SCAN single point (22 atoms, 128 k-points): 21 s on 4 vCPUs (AMD EPYC).", "Our DFT code, r²SCAN single point, 19 runs: from 30 s (22 atoms, 128 k-points) to 77 s (44 atoms, 64 k-points) on 16 vCPUs, summing to 18 min.", "Our DFT code, r²SCAN DFPT permittivity and Born charges with their ground state (22 atoms, 4×4×4 k-mesh, 4×4×4 k-mesh for the field's response in a reduced basis): 2.7 min on 16 vCPUs (Intel Xeon).", "phonopy, phonon spectrum and thermal properties from given force constants (22 atoms): 4 s on 4 vCPUs (AMD EPYC).", "phonopy, phonon density of states from given force constants (22 atoms): 3 s on 4 vCPUs (AMD EPYC).", "phonopy, phonon dispersion from given force constants (22 atoms): 2 s on 4 vCPUs (AMD EPYC).", "Together these used 5.5 vCPU-hours."]}}